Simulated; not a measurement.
{"formula": "La3SbS2", "space_group": "Immm", "property": "band gap", "method": {"name": "HSE06, without phonons or spin–orbit coupling, but for the values that name the coupling", "program": "dft", "known_error": "In our tests HSE06 closed several narrow gaps, of up to 0.3 eV, and an optical one of 0.75 eV. A zero can also be false where the real crystal has a lower symmetry."}, "notes": ["The calculation keeps the crystal's symmetry, so it could miss a gap that needs orbitals or charges to order, or atoms to pair."], "structure": {"cell": {"a": 4.31, "b": 6.15, "c": 12.871}, "sites": [["La", "2a", 0, 0, 0], ["La", "4i", 0, 0, 0.3202], ["Sb", "2d", 0.5, 0, 0.5], ["S", "4j", 0.5, 0, 0.1633]], "relaxed_in": "r²SCAN+rVV10", "starting_structure": "a calculated one from the Alexandria database"}, "values": {"band_gap_eV": 0.0, "band_gap_with_spin_orbit_eV": 0.0}, "ground_state": {"method": "r²SCAN+rVV10", "program": "dft", "energy_above_hull_meV_per_atom": 57, "band_gap_eV": 0.0, "band_gap_with_spin_orbit_eV": 0.0, "magnetic_order": "none"}, "notes_on_the_results": {"notes": ["When HSE06 is made self-consistent with spin–orbit coupling, there is still no gap."]}, "run_times": {"this_property": ["HSE06 single point with band energies (6 atoms, 135 k-points, bands at 8 k-points): 21 s on 16 vCPUs (AMD EPYC).", "r²SCAN+SOC single point with band energies (6 atoms, 160 k-points, with a search for the band edges over many further k-points): 17 s on 16 vCPUs (AMD EPYC).", "HSE06+SOC single point with band energies (6 atoms, 135 k-points, bands at 4 k-points): 3.0 min on 16 vCPUs (AMD EPYC).", "r²SCAN single point, 2 runs (6 atoms): 6 s (48 k-points) and 20 s (540 k-points) on 4 vCPUs (AMD EPYC).", "r²SCAN single point with band energies (6 atoms, 243 k-points, bands at 220 k-points): 8 s on 16 vCPUs (AMD EPYC).", "Together these used 63 vCPU-minutes."]}}